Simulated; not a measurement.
{"formula": "Ca2BiO2(AsO4)", "space_group": "Cmc2_1", "property": "point defect", "of": {"defect": "La on Ca's site"}, "method": {"name": "r²SCAN supercell at one k-point, searched from several starting structures in PBEsol, corrected for its size, and set against HSE06's band edges", "program": "VASP 6.6.1, with our DFT code for the band edges and the permittivity, and pydefect 0.10.1 for the correction", "known_error": "Twenty donors' levels were 0.15 eV from measured ones on average, but the seven deeper than 0.1 eV were 0.4 off and the worst 1.4; formation energies were 0.5 eV off for Schottky and Frenkel pairs, nearly all in halides, and a like calculation of neutral oxygen vacancies was 0.8 eV off."}, "notes": ["Charges from +1 to −1 were calculated, in a supercell of 80 atoms whose images lie 10.5 Å apart. There, at one mean-value k-point, away from Γ, VASP relaxed eleven defect structures with PBEsol, and then, with r²SCAN, the best at each charge that the defect held. A relaxation stops, often at its first step in the second functional, once it is predicted to gain under 4 meV more in the first or 8 meV in the second, and that gain is counted. One that runs out of steps may have up to 50 meV left. The size correction (after Kumagai and Oba) uses a static permittivity of 9.8 to 14.9 by axis.", "Where La has a partly filled d or f shell, its levels are less sure, since r²SCAN misplaces such a shell.", "Only the nearest neighbours are listed, so longer bonds may be left out. In such a compound of Bi, HSE06's gap may be too wide as well as too narrow, and the levels' depths err with it. The edges' error also passes into the formation energies of charged states, and of those with a shallow or localised carrier.", "The remaining notes are on the crystal's structure and ground state.", "With spin–orbit coupling a gap in r²SCAN is usually too narrow, so it needn't be nearer the real one than the gap without."], "caution": "Some of these results are doubtful; see the notes after them.", "structure": {"cell": {"a": 8.872, "b": 11.927, "c": 5.553}, "sites": [["Ca", "8b", 0.1973, 0.1061, 0], ["Bi", "4a", 0, 0.4099, 0.0096], ["As", "4a", 0, 0.1821, 0.4561], ["O", "4a", 0, 0.0522, 0.3276], ["O", "4a", 0, 0.1823, 0.7599], ["O", "8b", 0.1523, 0.4977, 0.7498], ["O", "8b", 0.1566, 0.2447, 0.344]], "relaxed_in": "r²SCAN", "starting_structure": "a measured one from the Crystallography Open Database"}, "values": {"host_band_gap_eV": 4.53, "stable_charges": null, "transition_levels": [{"charges": "+1/0", "above_valence_band_eV": null, "below_conduction_band_eV": null}, {"charges": "0/-1", "above_valence_band_eV": null, "below_conduction_band_eV": null}], "formation_energy_with_fermi_level_at_valence_band_top_eV": {"+1": -1.91, "0": null, "-1": 4.75}, "formation_energy_with_fermi_level_in_mid_gap_eV": 0.35, "growth_for_these_energies": {"favours_the_defect": "most", "chemical_potentials_from_elements_at_0_K_eV": {"La": -6.01, "Ca": -4.46}, "in_equilibrium_with": ["elemental Bi", "solid La₃O₃(AsO₄) (structure by analogy)", "solid LaAsO₄ from the Materials Project", "solid La₃Bi₅O₁₂ (structure by analogy)"]}, "unpaired_electrons": {"+1": 0, "0": 1, "-1": 0}}, "ground_state": {"method": "r²SCAN", "program": "our DFT code", "energy_above_hull_meV_per_atom": 0, "magnetic_order": "none"}, "notes_on_the_results": {"notes": ["Aligned by the mean electrostatic potential, HSE06's valence-band top lies 0.47 eV below r²SCAN's, and its conduction-band bottom 0.28 eV above r²SCAN's, whose gap is 3.78 eV with the supercell's settings. These values leave out spin–orbit coupling, which narrows the ground state's gap by 0.35 eV. Unless it is said below, a deep level stays put while those edges move, so its depth changes by that edge's shift.", "At a charge of +1, it has 7 O at 2.33 to 2.61 Å, where Ca had 7 O at 2.29 to 2.75 Å. At a charge of −1, it has 7 O at 2.35 to 2.67 Å, where Ca had 7 O at 2.29 to 2.75 Å, and one O atom has moved 0.8 Å away from the defect's site. At a charge of 0 the defect has the localised electron. 28% of its orbital is on one As, with 62% in all on three O nearby. The As's 4 bonds to O, of 1.68 to 1.72 Å, lengthen by between 0.07 and 0.14 Å. The As moves 0.27 Å relative to those neighbours.", "The following capture's numbers are only for information, and aren't settled, since the energy of one of its two charges isn't. At a charge of 0 the defect can capture a hole from the valence-band top, which frees 3.29 eV. The atoms then move, by 3.8 amu^½ Å in mass-weighted distance, and give 2.05 eV to phonons, so the emission peaks at 1.23 eV. Of that relaxation, 0.29 eV is the correction for the cell's size, mostly for the ions' polarisation beyond it. The motion and its forces are only those within the cell. By the forces that set off that motion, the phonons' mean energy is 58 meV, and so the Huang–Rhys factor is 35. That makes the band 0.81 eV wide at half its height in the cold, and 0.90 eV at 300 K. The two states' parabolas cross 0.18 eV up, which is the classical barrier to capture without light. Any error in HSE06's gap passes into these energies.", "At a charge of 0 the electron is loosely trapped. In our tests such ones came out up to 1.1 eV deeper than in HSE06, so that charge's energy and levels aren't settled.", "These numbers aren't settled, and are only for information. The charges that came out stable are +1, 0 and −1. With the Fermi level at the valence-band top, the formation energy came out at 1.38 eV at a charge of 0. A localised carrier's energy is from an orbital of the distorted cell without it, and moves with its band edge from r²SCAN to HSE06. Counted from the valence-band top, the runs put the level (+1/0) at 3.29 eV and the level (0/−1) at 3.37 eV.", "O₂ is taken as no richer than at 1000 K and 1 bar, and all else is at 0 K. With the Fermi level less than 1.91 eV above the valence-band top its energy is below zero, so it would form until it had pushed the Fermi level back.", "The remaining notes are on the crystal's structure and ground state.", "Without spin–orbit coupling, a wide gap in r²SCAN of an oxide of Bi is typically within about 10% of the measured edge of absorption."]}, "run_times": {"this_property": ["Our DFT code, r²SCAN single point (20 atoms, 36 k-points): 14 s on 4 vCPUs (AMD EPYC).", "Our DFT code, HSE06 single point with band energies (20 atoms, 36 k-points, bands at 2 k-points): 82 s on 16 vCPUs (AMD EPYC).", "Our DFT code, r²SCAN single point with band energies (20 atoms, 64 k-points, bands at 4 k-points): 23 s on 4 vCPUs (AMD EPYC).", "Our DFT code, r²SCAN DFPT Γ-point phonons, permittivity and Born charges with their ground state (20 atoms, 36 k-points, further k-points of its own for the field's response): 98 s on 4 vCPUs (AMD EPYC 9R45).", "pydefect, finite-size charge corrections, 19 runs: 2 to 4 s each on 4 vCPUs, summing to 53 s.", "Its runs, timed or not, include those on the perfect crystal, and any on an element, but not those behind its hull of competing phases."]}}